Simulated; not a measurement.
{"formula": "La3AuC", "space_group": "P2_1/m", "property": "electric field gradients and quadrupole couplings", "method": {"name": "r²SCAN", "program": "dft", "known_error": "These runs use's own PAW data, which differ from the ground state's."}, "notes": ["The gradients are for atoms at rest. Vzz is the tensor's principal value of largest size. A coupling is the size of eQVzz/h, for the isotope's tabulated quadrupole moment Q (Stone, IAEA, INDC(NDS)-0833, 2021). A site's number counts its element's sites in the structure's order.", "Spin–orbit coupling is left out, which can move the gradients at and beside Au. In our tests it moved some heavy elements' by next to nothing, and Bi's in Bi₂Se₃ by over half.", "At La1, La2, La3 and C, a coarser mesh of k-points may change the gradient by up to a quarter, or by 0.04 × 10²¹ V/m² where it is small."], "caution": "The crystal's structure or ground state is in some doubt; see the notes after the results.", "values": {"sites": {"La1": {"Vzz_1e21_V_per_m2": 6.56, "asymmetry": 0.29, "isotope": "139La", "quadrupole_coupling_size_MHz": 32.7, "highest_NQR_line_MHz": 6.95}, "La2": {"Vzz_1e21_V_per_m2": -17.8, "asymmetry": 0.73, "isotope": "139La", "quadrupole_coupling_size_MHz": 88.7, "highest_NQR_line_MHz": 17.9}, "La3": {"Vzz_1e21_V_per_m2": 23.6, "asymmetry": 0.28, "isotope": "139La", "quadrupole_coupling_size_MHz": 117, "highest_NQR_line_MHz": 24.9}, "Au": {"Vzz_1e21_V_per_m2": -22.7, "asymmetry": 0.54, "Vzz_axis": "at 66° to its shortest bond (to La)", "isotope": "197Au", "quadrupole_coupling_size_MHz": 301, "highest_NQR_line_MHz": 157}, "C": {"Vzz_1e21_V_per_m2": -0.49, "asymmetry": 0.64}}}, "structure": {"cell": {"a": 7.508, "b": 3.871, "c": 9.906, "beta": 106.87}, "sites": [["La", "2e", 0.0852, 0.25, 0.3743], ["La", "2e", 0.2195, 0.25, 0.9176], ["La", "2e", 0.5829, 0.25, 0.3208], ["Au", "2e", 0.7519, 0.25, 0.8317], ["C", "2e", 0.1684, 0.25, 0.652]], "relaxed_in": "r²SCAN", "starting_structure": "a calculated one from the Alexandria database"}, "ground_state": {"method": "r²SCAN", "program": "dft", "energy_above_hull_meV_per_atom": 53, "magnetic_order": "none"}, "notes_on_the_results": {"notes": ["By Löwdin's projections in the DFT code, Au's d orbitals hold 9.61 electrons, and dxy + dx²−y² − (dxz + dyz)/2 − dz² is 0.00, with z along the axis of Vzz. These counts move charge from anions to cations, so they compare only between sites with like neighbours, and to about 0.03 electron. A positive imbalance makes Vzz more positive, but uneven p orbitals, which aren't counted, often outweigh it.", "The gradient at Au is less sure than the known error says. Those of linear gold(I) were 11 to 38% too small, and those of square-planar gold(III) up to 1.9 mm/s off, most of all where the measured one is near zero.", "The remaining notes are on the crystal's structure and ground state.", "Started from a learned potential's guess instead, DFT relaxes the crystal into another form, with space group P2_1/m and 27.53 Å³ per atom, which is 8 meV per atom lower, and which the energy above the hull doesn't count."]}, "run_times": {"this_property": ["r²SCAN single point with electric field gradients (10 atoms, 1,440 k-points): 2.1 min on 16 vCPUs (Intel Xeon).", "r²SCAN single point with electric field gradients on a coarser k-mesh as a check (10 atoms, 700 k-points): 3.4 min on 4 vCPUs (Intel Xeon).", "r²SCAN single point (10 atoms, 330 k-points): 23 s on 16 vCPUs (Intel Xeon).", "Together these used 53 vCPU-minutes."]}}